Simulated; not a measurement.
{"formula": "Sr3Zn3Ge2", "space_group": "Cmcm", "property": "Bader charges", "method": {"name": "r²SCAN, with Bader's analysis of the density", "program": "our DFT code", "known_error": "In our tests on over 100 crystals, our DFT code's and VASP's mean charges of an element differed by 0.01 e in the median, and by about 0.3 e at most, in perchlorates, where our DFT code's match a calculation with all the electrons."}, "notes": ["Sites are numbered by element in the order of the structure's list, and are given only where an element's atoms differ by 0.05 e or more.", "A Bader charge is not an oxidation state: in a salt it's usually smaller, and in an alloy it also counts how the atoms share the space.", "Our own script averages the atoms' charges, and gives any maximum of the density on a bond between two like atoms of a non-metal or metalloid to those atoms.", "Electrons between the atoms, as in an electride, count as an atom's unless the density has a maximum there."], "values": {"mean_charges_e": {"Sr": 1.36, "Zn": -0.48, "Ge": -1.32}, "charges_of_unlike_sites_e": {"Zn1": -0.79, "Zn2": -0.32}, "mean_basin_volumes_Å3": {"Sr": 21.2, "Zn": 26.8, "Ge": 33.0}}, "structure": {"cell": {"a": 4.315, "b": 11.81, "c": 16.49}, "sites": [["Sr", "4c", 0, 0.0625, 0.25], ["Sr", "8f", 0, 0.3526, 0.0908], ["Zn", "4c", 0, 0.7741, 0.25], ["Zn", "8f", 0, 0.0728, 0.0567], ["Ge", "8f", 0, 0.3558, 0.6141]], "relaxed_in": "r²SCAN", "starting_structure": "a calculated one from the Alexandria database"}, "ground_state": {"method": "r²SCAN", "program": "our DFT code", "energy_above_hull_meV_per_atom": 65, "magnetic_order": "none"}, "run_times": {"this_property": ["Our DFT code, r²SCAN single point with Bader charges (16 atoms, 216 k-points): 35 s on 16 vCPUs (Intel Xeon)."]}}